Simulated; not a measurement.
{"series": "Capture at the levels of Ir_Si in silicon", "what_changes": "the charge", "about": "These values are gathered from the members' own records, and the series may have further members that aren't given here. A pair of members is compared in the methods that have both. The methods disagree on it if two put it in opposite orders, each by more than any stated margin, and it's otherwise too close to tell if one is within that margin. Signs are counted likewise. A percentage is null where the mean size is within the margin. Agreement between methods doesn't show that they're right.", "quantities": [{"quantity": "the level above the valence band, in eV", "methods_and_checks": ["DFT, in supercells of 120 to 224 sites, with the screened hybrid HSE06, r²SCAN with 1/ε∞ of exact exchange (DD-r²SCAN), the middle-range hybrid HISS and plain r²SCAN. Each has its own band edges and its own curves, along the line between the two charges' minima. A small v is a vacancy. HSE06's levels passed their lab check, missing 55 measured ones, mostly in Si, Ge and GaN, by 0.13 eV on average (10% of the gap), while HISS's and r²SCAN's failed it. HSE06's differences within a host missed by 0.14 eV, nearly their own mean size, its only three in oxides were about 0.4 eV too shallow, and no gate oxide or silicon nitride was checked."], "members": [{"member": "(+1/0)", "HSE06": 0.6, "DD-r²SCAN": 0.58, "HISS": 0.71, "r²SCAN": 0.44}, {"member": "(0/-1)", "note": "It's outside the gap in r²SCAN.", "HSE06": 0.93, "DD-r²SCAN": 0.96, "HISS": 1.12, "r²SCAN": 0.78}], "agreement": {"margin": 0.03, "all methods": {"on_each_member's_sign": {"agree": 2, "disagree": 0}, "on_each_pair's_order": {"disagree": 0}}, "DD-r²SCAN against HSE06": {"on_each_member's_sign": {"agree": 2, "disagree": 0}, "on_each_pair's_order": {"disagree": 0}, "mean_difference": 0.005, "mean_absolute_difference_as_percent_of_the_mean_size": 3.3, "mean_absolute_difference_in_changes_between_members_as_percent_of_their_mean_size": 15.2}, "HISS against HSE06": {"on_each_member's_sign": {"agree": 2, "disagree": 0}, "on_each_pair's_order": {"disagree": 0}, "mean_difference": 0.15, "mean_absolute_difference_as_percent_of_the_mean_size": 19.6, "mean_absolute_difference_in_changes_between_members_as_percent_of_their_mean_size": 24.2}, "r²SCAN against HSE06": {"on_each_member's_sign": {"agree": 2, "disagree": 0}, "on_each_pair's_order": {"disagree": 0}, "mean_difference": -0.155, "mean_absolute_difference_as_percent_of_the_mean_size": 20.3, "mean_absolute_difference_in_changes_between_members_as_percent_of_their_mean_size": 3.0}}}, {"quantity": "the mean of the two charges' relaxation energies, in eV", "methods_and_checks": ["DFT, in supercells of 120 to 224 sites, with the screened hybrid HSE06, r²SCAN with 1/ε∞ of exact exchange (DD-r²SCAN), the middle-range hybrid HISS and plain r²SCAN. Each has its own band edges and its own curves, along the line between the two charges' minima. A small v is a vacancy. These missed their lab check: 20 in HSE06, mostly in GaN, were too large by 0.17 eV on average (53% of their mean), as an offset and not a factor, though changes within a host were good to 28%."], "members": [{"member": "(+1/0)", "HSE06": 0.15, "DD-r²SCAN": 0.14, "HISS": 0.17, "r²SCAN": 0.1}, {"member": "(0/-1)", "HSE06": 0.15, "DD-r²SCAN": 0.15, "HISS": 0.17, "r²SCAN": 0.12}], "agreement": {"margin": 0.03, "all methods": {"on_each_member's_sign": {"agree": 2, "disagree": 0}, "on_each_pair's_order": {"agree": 0, "disagree": 0}}, "DD-r²SCAN against HSE06": {"on_each_member's_sign": {"agree": 2, "disagree": 0}, "on_each_pair's_order": {"agree": 0, "disagree": 0}, "mean_difference": -0.005, "mean_absolute_difference_as_percent_of_the_mean_size": 3.3, "mean_absolute_difference_in_changes_between_members_as_percent_of_their_mean_size": null}, "HISS against HSE06": {"on_each_member's_sign": {"agree": 2, "disagree": 0}, "on_each_pair's_order": {"agree": 0, "disagree": 0}, "mean_difference": 0.02, "mean_absolute_difference_as_percent_of_the_mean_size": 13.3, "mean_absolute_difference_in_changes_between_members_as_percent_of_their_mean_size": null}, "r²SCAN against HSE06": {"on_each_member's_sign": {"agree": 2, "disagree": 0}, "on_each_pair's_order": {"agree": 0, "disagree": 0}, "mean_difference": -0.04, "mean_absolute_difference_as_percent_of_the_mean_size": 26.7, "mean_absolute_difference_in_changes_between_members_as_percent_of_their_mean_size": null}}}, {"quantity": "the classical barrier to capturing an electron, in eV, where the level is in the gap and the curves give one under 2.5", "methods_and_checks": ["DFT, in supercells of 120 to 224 sites, with the screened hybrid HSE06, r²SCAN with 1/ε∞ of exact exchange (DD-r²SCAN), the middle-range hybrid HISS and plain r²SCAN. Each has its own band edges and its own curves, along the line between the two charges' minima. A small v is a vacancy. These missed their lab check: half of 16 in HSE06 were 0.12 to 2.3 eV where the measured activation energy is under 0.09, so a high one doesn't show that the real capture is slow."], "members": [{"member": "(+1/0)", "note": "HSE06's, DD-r²SCAN's and HISS's rest on an extended curve."}, {"member": "(0/-1)", "note": "HSE06's, DD-r²SCAN's and HISS's rest on an extended curve.", "HSE06": 0.0, "DD-r²SCAN": 0.0, "HISS": 0.02}]}]}